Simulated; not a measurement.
{"formula": "Sr2BiScO6", "space_group": "R-3", "property": "dielectric response", "method": {"name": "r²SCAN perturbation theory, at 0 K", "program": "dft", "known_error": "In our tests of r²SCAN on salts of Pb or Bi, without spin–orbit coupling, no electronic permittivity under 10 was compared with a measurement."}, "notes": ["The indices and the reflectance, at normal incidence, hold well below the gap and above the vibrations, and the polarisability is by Clausius and Mossotti's relation. A single permittivity is a mean over directions, and the single index and the reflectance follow from the mean electronic permittivity. The principal indices are listed lowest first, and the birefringence is their spread.", "Tensors have x along a and y in the plane of a and b, and a Born tensor is that of the atom at its site's listed position, with a row for each direction of the field.", "The listed frequencies are harmonic, at Γ and transverse, with each degenerate set given once, and a negative one is imaginary. Stability away from Γ wasn't calculated.", "The remaining notes are on the crystal's structure and ground state.", "The gap in r²SCAN is typically 20 to 30% too narrow, by our tests."], "values": {"static_permittivity": null, "electronic_permittivity": 4.39, "ionic_permittivity": null, "refractive_index": 2.09, "principal_refractive_indices": [2.079, 2.103, 2.103], "birefringence": 0.023, "reflectance_below_the_gap": 0.125, "electronic_polarisability_Å3_per_formula_unit": 17.5, "static_permittivity_tensor": null, "electronic_permittivity_tensor": [[4.42, 0, 0], [0, 4.42, 0], [0, 0, 4.32]], "born_charges_e": [{"site": "Sr", "mean": 2.48, "tensor": [[2.55, -0.06, 0], [0.06, 2.55, 0], [0, 0, 2.36]]}, {"site": "Bi", "mean": 4.93, "tensor": [[4.95, -0.34, 0], [0.34, 4.95, 0], [0, 0, 4.9]]}, {"site": "Sc", "mean": 4.6, "tensor": [[4.67, 0.6, 0], [-0.6, 4.67, 0], [0, 0, 4.47]]}, {"site": "O", "mean": -2.42, "tensor": [[-2.69, -0.49, 0.7], [-0.44, -2.21, 0.43], [0.75, 0.49, -2.35]]}], "infrared_active_frequencies_cm-1": [68, 128, 197, 224, 271, 303, 322, 322, 549, 575], "permittivity_that_each_adds": null, "other_optical_frequencies_cm-1": [-33, 89, 165, 242, 336, 384, 521, 714], "highest_polar_longitudinal_frequency_cm-1": 695}, "structure": {"cell": {"a": 5.833, "c": 14.091}, "sites": [["Sr", "6c", 0, 0, 0.2496], ["Bi", "3a", 0, 0, 0], ["Sc", "3b", 0, 0, 0.5], ["O", "18f", -0.0012, 0.4322, 0.2496]], "relaxed_in": "r²SCAN", "starting_structure": "a calculated one from the Alexandria database"}, "ground_state": {"method": "r²SCAN", "program": "dft", "energy_above_hull_meV_per_atom": 8, "magnetic_order": "none"}, "notes_on_the_results": {"notes": ["The static permittivity is too unsure to count as a result. A vibration at Γ is imaginary, at 33i cm⁻¹, so in r²SCAN the crystal would distort, unless zero-point motion or heat holds it. The ions' response holds only at a minimum. As calculated, the static permittivity would be 20.2 in the plane of a and b and 60.5 along c, with a mean of 33.7.", "The lowest optical vibration's kinetic energy is 82% O and 18% Sr, and the highest one's 100% O.", "The structure's symmetry forbids piezoelectricity.", "The remaining notes are on the crystal's structure and ground state.", "The crystal lies 8 meV per atom above another structure of this formula, one from Alexandria in space group P2_1/c."]}, "run_times": {"this_property": ["r²SCAN DFPT Γ-point phonons, permittivity and Born charges with their ground state (10 atoms, 5×5×5 k-mesh, further k-points of its own for the field's response): 15 s on 16 vCPUs (AMD EPYC)."]}}